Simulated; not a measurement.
{"formula": "ScRuRhSi2", "space_group": "I-4m2", "property": "Mössbauer parameters", "of": {"nucleus": "99Ru"}, "method": {"name": "r²SCAN", "program": "dft", "known_error": "In our tests its isomer shifts missed 11 measured ones by 0.06 mm/s on average, of a range of 1.9."}, "notes": ["The parameters are for atoms at rest. Velocities are for the γ ray of 89.4 keV. The coupling is eQVzz, for the excited level's tabulated quadrupole moment Q of +231 mb (Stone, IAEA, INDC(NDS)-0833, 2021).", "The isomer shift is against Ru metal, from the density at the nucleus by a straight line that is fitted to the measured shifts of 11 sites. Four of those are complex ions, which we calculated in salts of our own choice. We haven't compared this nucleus's calculated couplings with measured ones."], "values": {"sites": {"Ru": {"isomer_shift_mm_per_s": -0.28, "quadrupole_coupling_mm_per_s": 0.2, "Vzz_1e21_V_per_m2": 2.6, "asymmetry": 0, "Vzz_axis": "along c"}}}, "structure": {"cell": {"a": 4.041, "c": 9.508}, "sites": [["Sc", "2a", 0, 0, 0], ["Ru", "2c", 0, 0.5, 0.25], ["Rh", "2d", 0, 0.5, 0.75], ["Si", "4e", 0, 0, 0.3753]], "relaxed_in": "r²SCAN", "starting_structure": "a calculated one from the Alexandria database"}, "ground_state": {"method": "r²SCAN", "program": "dft", "energy_above_hull_meV_per_atom": 0, "magnetic_order": "none"}, "notes_on_the_results": {"notes": ["By Löwdin's projections, Ru's d orbitals hold 7.59 electrons, and dxy + dx²−y² − (dxz + dyz)/2 − dz² is −0.15, with z along the axis of Vzz. These counts move charge from anions to cations, so they compare only between sites with like neighbours, and to about 0.03 electron. A positive imbalance makes Vzz more positive, but uneven p orbitals, which aren't counted, often outweigh it."]}, "run_times": {"this_property": ["r²SCAN single point with electric field gradients, 2 runs (5 atoms): 24 s (3,087 k-points) and 33 s (4,800 k-points) on 4 vCPUs (AMD EPYC).", "r²SCAN single point (5 atoms, 1,152 k-points): 14 s on 4 vCPUs (AMD EPYC).", "Together these used 4.7 vCPU-minutes."]}}